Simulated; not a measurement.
{"formula": "Ca8AsP3I4", "space_group": "R-3m", "property": "point defect", "of": {"defect": "O on P's site"}, "method": {"name": "r²SCAN+rVV10 supercell at one k-point, searched from several starting structures in PBEsol, corrected for its size, and set against HSE06's band edges", "program": "VASP 6.6.1, with our DFT code for the band edges and the permittivity, and pydefect 0.10.1 for the correction"}, "notes": ["Charges from +1 to −1 were calculated, in a supercell of 64 atoms whose images lie 12.4 Å apart. There, at one mean-value k-point, away from Γ, VASP relaxed eleven defect structures with PBEsol, and then, with r²SCAN+rVV10, the best at each charge that the defect held. A relaxation stops, often at its first step in the second functional, once it is predicted to gain under 4 meV more in the first or 8 meV in the second, and that gain is counted. One that runs out of steps may have up to 50 meV left. The size correction (after Kumagai and Oba) uses a static permittivity of 9.9 to 11.7 by axis.", "Only the nearest neighbours are listed, so longer bonds may be left out.", "The remaining notes are on the crystal's structure and ground state.", "The gap in r²SCAN+rVV10 is typically 20 to 30% too narrow, by our tests."], "caution": "Some of these results are doubtful; see the notes after them.", "values": {"host_band_gap_eV": 2.27, "stable_charges": [1, 0], "further_charges_may_be_stable": true, "transition_levels": [{"charges": "+1/0", "above_valence_band_eV": null, "below_conduction_band_eV": null}], "formation_energy_with_fermi_level_at_valence_band_top_eV": {"+1": -0.34, "0": null}, "formation_energy_with_fermi_level_in_mid_gap_eV": 0.8, "growth_for_these_energies": {"favours_the_defect": "most", "chemical_potentials_from_elements_at_0_K_eV": {"O": -6.56, "P": -3.72}, "in_equilibrium_with": ["elemental Ca", "solid Ca₂AsI from the Materials Project", "solid Ca₂PI from the Materials Project", "solid CaO from the Materials Project", "solid Ca₃AsI₃ from the Materials Project"]}}, "structure": {"cell": {"a": 8.6, "c": 22.118}, "sites": [["Ca", "6c", 0, 0, 0.2697], ["Ca", "18h", 0.1648, 0.8352, 0.6026], ["As", "3a", 0, 0, 0], ["P", "9e", 0.5, 0, 0], ["I", "3b", 0, 0, 0.5], ["I", "9d", 0.5, 0, 0.5]], "relaxed_in": "r²SCAN+rVV10", "starting_structure": "a calculated one from the Alexandria database"}, "ground_state": {"method": "r²SCAN+rVV10", "program": "our DFT code", "energy_above_hull_meV_per_atom": 1, "magnetic_order": "none"}, "notes_on_the_results": {"notes": ["Aligned by the mean electrostatic potential, HSE06's valence-band top lies 0.25 eV below r²SCAN+rVV10's, and its conduction-band bottom 0.19 eV above r²SCAN+rVV10's, whose gap is 1.83 eV with the supercell's settings. These values leave out spin–orbit coupling, which narrows the ground state's gap by 0.06 eV. Unless it is said below, a deep level stays put while those edges move, so its depth changes by that edge's shift.", "The level (+1/0) isn't settled: at a charge of 0, the search for a trapped electron found only one that has at most a quarter of its orbital on any one atom, and whose depth this method can't give. Such a carrier can still be a small polaron that one atom shares with its neighbours. By r²SCAN or r²SCAN+rVV10, with the self-interaction taken out, most that we examined had over two thirds of their orbital on seven atoms. It isn't known whether the defect can turn negative.", "At a charge of +1, it has 3 Ca at 2.26 Å, where P had 6 Ca at 2.85 Å (of which 3 Ca are now 3.40 to 3.51 Å away), and lies 0.6 Å off the site.", "At a charge of −1 the extra electrons spread widely from each of the search's usual starting structures that settled in PBEsol, whose conduction band lies too low. So four distorted starting structures were relaxed again at a k-point where that band lies 0.35 eV higher. None gave a settled structure with those electrons localised in the gap. A DX centre isn't ruled out.", "These further numbers aren't settled. A state at a charge of 0 isn't counted, since a carrier might trap itself more deeply. If it is counted, then by r²SCAN+rVV10's own states, at +1 and 0, (+1/0) lies 0.18 eV below the conduction-band bottom. At a charge of 0 the search for a trapped electron found one that is bound by 0.31 eV, but only 19% of it lies on its leading atom. The distortion that traps the electron costs 0.73 eV, so that its light would peak at 1.23 eV.", "These numbers aren't settled, and are only for information. With the Fermi level at the valence-band top, the formation energy came out at 1.88 eV or less at a charge of 0. A bound isn't a run's energy, but that of the next charge with a weakly bound carrier added.", "I₂ and O₂ are taken as no richer than at 1000 K and 1 bar, and all else is at 0 K. With the Fermi level less than 0.34 eV above the valence-band top its energy is below zero, so it would form until it had pushed the Fermi level back."], "on_the_method": {"known_error": "Twenty donors' levels were 0.15 eV from measured ones on average, but the seven deeper than 0.1 eV were 0.4 off and the worst 1.4; formation energies were 0.5 eV off for Schottky and Frenkel pairs, nearly all in halides, and a like calculation of neutral oxygen vacancies was 0.8 eV off."}}, "run_times": {"this_property": ["Our DFT code, r²SCAN single point, 2 runs (16 atoms): 11 s (25 k-points) and 24 s (108 k-points) on 4 vCPUs (Intel Xeon).", "Our DFT code, r²SCAN single point with band energies (16 atoms, 25 k-points, bands at 35 k-points): 10 s on 16 vCPUs (Intel Xeon).", "Our DFT code, r²SCAN single point with band energies, 2 runs (16 atoms): 10 s (25 k-points, bands at 3 k-points) and 22 s (50 k-points, bands at 4 k-points) on 4 vCPUs (Intel Xeon).", "Our DFT code, HSE06 single point (16 atoms, 25 k-points): 54 s on 16 vCPUs (Intel Xeon).", "Our DFT code, r²SCAN DFPT Γ-point phonons, permittivity and Born charges with their ground state (16 atoms, 50 k-points, further k-points of its own for the field's response): 1.8 min on 16 vCPUs (Intel Xeon).", "pydefect, finite-size charge corrections, 14 runs: 2 to 3 s each on 4 vCPUs, summing to 29 s.", "Its runs, timed or not, include those on the perfect crystal, and any on an element, but not those behind its hull of competing phases."]}}